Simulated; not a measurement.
{"material": "amorphous SiO₂/largely crystalline HfO₂ with an oxide layer of 75% Mo and 25% Ba", "family": "dipole layers between amorphous silica and largely crystalline hafnia", "design": {"dopant": "Mo", "codopant": "Ba", "share": 25}, "added_cations_1e14_per_cm2": {"Ba": 1.81, "Mo": 5.44}, "method": "Learned potentials made this structure. NEP89 quenched the two films, and PET-MAD relaxed them, and then, with every mass set to 25 u, melted the middle of the stack at 5000 K, held it at 3200 K for 4.5 ps, cooled it to 1400 K in 9 ps and then to 100 K, and relaxed it. r²SCAN at 500 eV (PAW, Γ point, dipole correction) then relaxed it for up to 12 steps, towards 0.12 eV/Å. Atoms tagged 0 stayed where the potentials put them, and those tagged 2 moved as one body. The undoped stacks' and crystalline oxides' values were calculated beforehand in the DFT code, with the same PAW files. A threshold shift is the vacuum step of a blank, which is the same stack with a layer of HfO₂, less this stack's.", "check_against_measurements": "This method missed its check: for six elements, differences between mean shifts were 0.32 V off, where 0.25 was allowed and predicting no change gives 0.44. That supports a large change's direction, and not its size. The other quantities are unchecked. No measured shift was compared for Ba. No measured shift was compared for Mo.", "limits": "There is no silicon channel, gate metal or fixed charge, and the layer was put at the interface by hand. The potentials have no explicit long-range electrostatics. PET-MAD's energies favour large dipoles more than r²SCAN's do, so it probably exaggerates differences between layers. The slab's free faces can set its gap. The melt's height is fixed by an assumed volume for each oxide, which the added thickness mostly repeats.", "note": "This is one small glass. Its step scatters from glass to glass by 0.6 to 1.2 V, depending on the layer, so only the mean of many is a prediction. A state's shares are as the DFT code divides it among the atoms, and another division would give other shares.", "zero_of_the_shifts": "The blank only adds HfO₂ to HfO₂, which should shift nothing, yet its vacuum step lies 0.26 ± 0.05 V from that of the stack with no layer, for an unknown cause. So the zero of these shifts is unsure by about that much, and those from the blank were mostly more negative than the measured ones.", "threshold_shift_of_all_cells_V": {"mean": -0.727, "standard_error": 0.089, "cells": 125, "mean_from_the_stack_with_no_layer": -0.458}, "left_out_of_the_mean_because": "the gap was under 0.2 eV", "r2SCAN": {"vacuum_step_hafnia_less_silica_eV": -2.551, "slab_gap_eV": 0.033, "highest_filled_state_shares": {"Si": 0.01, "O": 0.32, "Hf": 0.04, "Ba": 0.0, "Mo": 0.62}, "lowest_empty_state_shares": {"Si": 0.01, "O": 0.39, "Hf": 0.02, "Ba": 0.0, "Mo": 0.57}, "threshold_shift_V": 0.529, "largest_force_left_eV_per_angstrom": 0.197, "dopants": {"Ba": {"effective_coordination_number": 4.03, "oxygen_bond_angstrom": 2.594, "share_of_its_oxygens_on_Si": 1.0, "share_of_its_oxygens_on_Hf": 0.0}, "Mo": {"effective_coordination_number": 4.0, "oxygen_bond_angstrom": 1.814, "share_of_its_oxygens_on_Si": 0.45, "share_of_its_oxygens_on_Hf": 0.38}}, "Si_O_Si_bridges": 39, "oxygens_on_one_Si": 18, "O_O_bonds": 1}, "structure_from_the_learned_potentials": {"cell_angstrom": [10.5, 10.5, 31.0], "elements": "Si O Si O Si O Si Si O O O Si O Si O O O Si O O O O Si O Si O O O O Si O O O O O O Si Si Si Si Si O O O O O Si O O O O O O O O O Si O O O Si Si O O O Si O Si O O Si Si O O Hf Hf O O Hf O Hf O O O O Hf Hf O Hf O Hf O O Hf O O O O O Hf O Hf O O O O Hf O O O O Hf O O Hf O O Hf Hf O O Hf O Hf Hf O Hf O O O Hf O O O Hf O O O O O O Hf Hf O Ba O O O O O Mo O Mo Mo O O O O O Mo Mo O O O O Mo Ba O O O O O", "tags": "0101000011111101111111011001100100101110100001111000001000010100110100101212211221211221122211122111212111112212111122111222121212212212221212221111111111111111111111111111", "positions_angstrom": [[3.743, 9.258, 7.493], [4.069, 8.805, 12.098], [0.996, 9.025, 6.651], [2.744, 0.922, 12.278], [5.669, 6.847, 7.659], [3.729, 0.395, 7.706], [1.188, 6.043, 6.332], [9.689, 3.949, 6.1], [8.032, 10.307, 12.601], [0.157, 10.404, 12.198], [8.779, 2.475, 10.478], [8.721, 1.188, 9.477], [1.714, 8.132, 10.958], [10.067, 3.267, 11.101], [6.398, 7.084, 9.084], [7.759, 7.635, 14.694], [6.836, 5.808, 16.246], [7.024, 0.685, 13.517], [0.051, 4.507, 10.188], [9.153, 8.114, 11.596], [2.713, 4.064, 14.041], [9.579, 3.705, 12.594], [3.985, 4.706, 6.453], [3.591, 9.364, 19.508], [2.596, 2.7, 14.926], [5.349, 4.508, 5.527], [6.988, 3.467, 7.361], [8.963, 10.303, 10.212], [1.074, 2.124, 14.752], [10.188, 5.199, 8.766], [9.614, 4.097, 7.728], [9.185, 3.129, 15.181], [8.946, 6.193, 9.051], [3.477, 3.138, 6.692], [2.242, 9.215, 13.558], [4.702, 2.614, 8.773], [3.544, 5.438, 13.712], [8.03, 6.138, 15.144], [1.377, 0.776, 11.473], [4.295, 1.884, 7.389], [8.467, 3.52, 13.731], [2.595, 9.152, 6.344], [4.532, 5.652, 7.704], [8.241, 4.316, 5.395], [0.747, 9.041, 8.262], [0.802, 2.265, 11.219], [2.597, 8.123, 12.355], [7.939, 8.011, 10.741], [2.618, 6.632, 13.058], [8.18, 1.117, 6.357], [0.695, 7.567, 5.985], [9.844, 1.242, 8.366], [0.072, 10.287, 6.163], [0.232, 5.026, 5.514], [1.677, 0.068, 10.056], [2.716, 5.594, 5.928], [6.854, 4.629, 6.21], [5.634, 1.477, 6.576], [7.288, 1.22, 8.768], [1.523, 1.307, 21.914], [9.772, 1.103, 6.715], [9.256, 9.789, 11.688], [5.046, 8.304, 7.156], [3.22, 8.6, 8.886], [7.193, 5.432, 10.974], [7.667, 6.521, 9.944], [6.85, 6.189, 6.719], [1.801, 9.041, 9.55], [0.929, 5.877, 7.943], [10.278, 2.436, 5.916], [10.278, 1.958, 15.675], [7.044, 1.832, 7.272], [10.098, 8.683, 14.797], [2.946, 3.047, 23.592], [2.86, 10.17, 21.52], [1.697, 6.539, 25.179], [5.8, 4.794, 25.602], [1.632, 2.363, 19.655], [7.848, 9.991, 21.498], [0.55, 4.79, 25.605], [1.697, 3.041, 25.178], [1.21, 9.867, 20.354], [8.195, 3.041, 23.593], [6.806, 4.749, 21.671], [4.071, 1.232, 21.767], [9.609, 8.289, 24.074], [6.947, 3.042, 25.179], [4.826, 1.369, 18.286], [2.797, 2.916, 21.448], [0.552, 8.29, 25.599], [4.359, 8.293, 24.074], [5.474, 10.043, 23.789], [6.942, 1.312, 21.188], [0.01, 5.021, 20.334], [9.674, 0.532, 15.876], [0.552, 1.292, 25.601], [8.194, 6.545, 23.592], [9.285, 1.284, 21.995], [6.592, 3.146, 19.726], [10.254, 8.35, 19.987], [2.993, 4.795, 25.551], [2.799, 6.376, 21.535], [0.223, 6.538, 23.789], [5.242, 7.635, 17.766], [3.884, 8.316, 21.837], [1.118, 6.988, 20.683], [5.292, 8.127, 20.059], [3.866, 3.393, 19.748], [0.225, 3.042, 23.788], [2.943, 10.041, 23.591], [8.59, 8.724, 17.137], [9.61, 4.79, 24.075], [4.124, 4.718, 21.921], [3.993, 6.46, 19.977], [0.106, 1.209, 20.473], [0.782, 8.426, 18.199], [8.244, 1.295, 25.55], [1.696, 10.04, 25.176], [3.034, 2.344, 18.19], [7.629, 1.243, 18.126], [9.279, 8.323, 21.876], [9.61, 1.292, 24.075], [5.801, 1.292, 25.604], [6.945, 6.542, 25.177], [8.004, 3.081, 21.462], [2.994, 8.292, 25.549], [7.85, 6.552, 21.484], [2.994, 1.294, 25.544], [4.887, 4.923, 17.914], [8.241, 4.793, 25.547], [4.359, 4.793, 24.075], [9.301, 4.916, 21.946], [8.245, 8.292, 25.551], [8.194, 10.043, 23.593], [5.349, 4.784, 20.189], [5.473, 3.042, 23.79], [2.944, 6.542, 23.592], [5.802, 8.295, 25.601], [6.498, 6.493, 19.876], [0.221, 10.041, 23.789], [2.826, 3.203, 16.464], [4.362, 1.292, 24.073], [6.948, 10.042, 25.18], [5.473, 6.544, 23.787], [5.602, 3.307, 10.81], [2.113, 0.562, 17.668], [9.204, 10.148, 19.976], [7.245, 10.489, 14.962], [4.093, 6.049, 15.277], [0.071, 2.704, 17.122], [5.152, 6.198, 16.779], [5.525, 0.574, 12.904], [3.812, 10.318, 13.587], [6.369, 1.291, 19.218], [6.675, 8.287, 21.634], [9.189, 6.578, 19.909], [9.613, 3.104, 20.174], [7.804, 4.986, 14.013], [6.323, 9.943, 19.763], [2.333, 9.331, 18.091], [9.804, 4.426, 17.108], [4.805, 5.167, 12.823], [9.469, 5.784, 15.865], [3.053, 8.587, 16.787], [7.428, 2.304, 13.426], [8.741, 9.344, 15.555], [6.153, 7.38, 12.586], [8.362, 4.312, 17.929], [3.555, 1.408, 14.689], [1.618, 4.616, 21.439], [4.621, 9.364, 14.741], [0.455, 5.102, 18.285]]}, "structure_after_r2SCAN": {"cell_angstrom": [10.5, 10.5, 31.0], "elements": "Si O Si O Si O Si Si O O O Si O Si O O O Si O O O O Si O Si O O O O Si O O O O O O Si Si Si Si Si O O O O O Si O O O O O O O O O Si O O O Si Si O O O Si O Si O O Si Si O O Hf Hf O O Hf O Hf O O O O Hf Hf O Hf O Hf O O Hf O O O O O Hf O Hf O O O O Hf O O O O Hf O O Hf O O Hf Hf O O Hf O Hf Hf O Hf O O O Hf O O O Hf O O O O O O Hf Hf O Ba O O O O O Mo O Mo Mo O O O O O Mo Mo O O O O Mo Ba O O O O O", "tags": "0101000011111101111111011001100100101110100001111000001000010100110100101212211221211221122211122111212111112212111122111222121212212212221212221111111111111111111111111111", "positions_angstrom": [[3.743, 9.258, 7.493], [4.065, 8.624, 12.119], [0.996, 9.025, 6.651], [2.696, 0.839, 12.293], [5.669, 6.847, 7.659], [3.729, 0.395, 7.706], [1.188, 6.043, 6.332], [9.689, 3.949, 6.1], [8.038, 10.248, 12.645], [0.127, 10.341, 12.196], [8.752, 2.452, 10.47], [8.715, 1.17, 9.474], [1.687, 8.088, 10.904], [10.008, 3.262, 11.126], [6.398, 7.084, 9.084], [7.611, 7.49, 14.872], [6.39, 5.742, 16.3], [6.957, 0.536, 13.558], [0.026, 4.482, 10.193], [9.148, 8.074, 11.596], [2.583, 3.881, 13.909], [9.401, 3.713, 12.574], [3.985, 4.706, 6.453], [2.641, 9.036, 19.474], [2.483, 2.536, 14.833], [5.349, 4.508, 5.527], [6.988, 3.467, 7.361], [8.917, 10.283, 10.218], [1.002, 1.842, 14.604], [10.188, 5.199, 8.766], [9.614, 4.097, 7.728], [9.216, 3.003, 15.111], [8.946, 6.193, 9.051], [3.477, 3.138, 6.692], [2.189, 9.086, 13.484], [4.702, 2.614, 8.773], [3.386, 5.284, 13.637], [7.767, 5.967, 15.392], [1.327, 0.746, 11.495], [4.295, 1.884, 7.389], [8.353, 3.436, 13.762], [2.595, 9.152, 6.344], [4.532, 5.652, 7.704], [8.241, 4.316, 5.395], [0.747, 9.041, 8.262], [0.735, 2.246, 11.302], [2.562, 7.995, 12.304], [7.902, 7.966, 10.799], [2.492, 6.472, 12.919], [8.18, 1.117, 6.357], [0.695, 7.567, 5.985], [9.844, 1.242, 8.366], [0.072, 10.287, 6.163], [0.232, 5.026, 5.514], [1.644, 0.062, 10.063], [2.716, 5.594, 5.928], [6.854, 4.629, 6.21], [5.634, 1.477, 6.576], [7.288, 1.22, 8.768], [0.498, 0.974, 21.962], [9.772, 1.103, 6.715], [9.222, 9.75, 11.688], [5.046, 8.304, 7.156], [3.22, 8.6, 8.886], [7.17, 5.39, 10.948], [7.656, 6.502, 9.943], [6.85, 6.189, 6.719], [1.794, 9.038, 9.546], [0.929, 5.877, 7.943], [10.278, 2.436, 5.916], [10.234, 1.726, 15.58], [7.044, 1.832, 7.272], [10.006, 8.454, 15.238], [1.87, 2.696, 23.536], [1.843, 9.845, 21.453], [0.621, 6.188, 25.122], [4.724, 4.443, 25.546], [0.769, 1.759, 19.671], [6.837, 9.631, 21.409], [-0.526, 4.439, 25.548], [0.621, 2.69, 25.122], [0.158, 9.464, 20.448], [7.119, 2.69, 23.536], [5.79, 4.419, 21.632], [3.058, 0.914, 21.763], [8.533, 7.938, 24.018], [5.871, 2.691, 25.122], [3.742, 1.011, 18.406], [1.791, 2.575, 21.348], [-0.524, 7.939, 25.542], [3.283, 7.942, 24.018], [4.398, 9.692, 23.732], [5.936, 0.976, 21.154], [-0.957, 4.722, 20.25], [9.411, 0.397, 15.681], [-0.524, 0.941, 25.545], [7.118, 6.194, 23.535], [8.241, 0.897, 21.974], [5.613, 2.851, 19.679], [9.28, 8.02, 19.774], [1.917, 4.444, 25.494], [1.774, 6.027, 21.447], [-0.853, 6.187, 23.732], [4.557, 7.447, 17.809], [2.84, 7.979, 21.819], [0.069, 6.651, 20.686], [4.332, 7.798, 20.048], [2.797, 3.183, 19.62], [-0.851, 2.691, 23.732], [1.867, 9.69, 23.534], [8.29, 8.747, 17.371], [8.534, 4.439, 24.019], [3.113, 4.372, 21.871], [3.0, 6.144, 19.917], [-0.882, 0.831, 20.499], [0.133, 7.99, 18.227], [7.168, 0.944, 25.494], [0.62, 9.689, 25.119], [2.041, 2.077, 18.061], [6.567, 0.87, 18.012], [8.256, 7.969, 21.792], [8.534, 0.941, 24.018], [4.725, 0.941, 25.547], [5.869, 6.192, 25.121], [6.992, 2.757, 21.371], [1.918, 7.941, 25.492], [6.883, 6.215, 21.412], [1.918, 0.943, 25.487], [4.291, 4.72, 17.873], [7.165, 4.442, 25.49], [3.283, 4.442, 24.019], [8.263, 4.574, 21.906], [7.169, 7.941, 25.494], [7.118, 9.692, 23.536], [4.366, 4.457, 20.107], [4.397, 2.691, 23.733], [1.868, 6.191, 23.535], [4.726, 7.944, 25.545], [5.529, 6.167, 19.866], [-0.855, 9.69, 23.732], [2.6, 2.971, 16.381], [3.286, 0.941, 24.016], [5.872, 9.691, 25.123], [4.397, 6.193, 23.731], [5.583, 3.255, 10.858], [1.359, 0.141, 17.441], [8.217, 9.805, 19.918], [7.066, 10.239, 14.956], [3.764, 5.895, 15.198], [0.061, 2.356, 17.058], [4.667, 6.023, 16.8], [5.482, 0.371, 12.895], [3.756, 10.211, 13.588], [5.388, 0.949, 19.188], [5.656, 7.922, 21.658], [8.192, 6.256, 19.792], [8.671, 2.722, 20.195], [7.63, 4.839, 14.182], [5.368, 9.551, 19.768], [1.611, 8.941, 17.904], [9.228, 3.888, 17.076], [4.712, 5.055, 12.819], [9.066, 5.671, 16.268], [2.364, 8.152, 16.634], [7.344, 2.171, 13.495], [8.535, 9.137, 15.708], [6.133, 7.208, 12.66], [7.744, 3.557, 17.749], [3.544, 1.319, 14.62], [0.617, 4.258, 21.401], [4.406, 9.326, 14.879], [-0.172, 4.57, 18.466]]}, "run_times": ["melt and quench of 2 cells with the learned potential PET-MAD, 64 runs (172 atoms): 2,215 to 5,011 s each on 4 vCPUs (AMD EPYC, Intel Xeon).", "r²SCAN relaxation, 128 runs (172 atoms): 112 to 2,247 s each on 16 vCPUs (AMD EPYC, Intel Xeon).", "HSE06 single point, 4 runs (172 atoms): 556 to 752 s each on 16 vCPUs (AMD EPYC, Intel Xeon)."]}